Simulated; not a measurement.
{"formula": "Tl2TcI4Br2", "space_group": "C2/m", "property": "relaxed structure and formation energy", "method": {"name": "r²SCAN+rVV10", "program": "our DFT code"}, "notes": ["The values with spin–orbit coupling rest on a further run, with no atom moved and the spins started along c. All the others leave it out. In our tests on six compounds, our DFT code and VASP differed by 0.01 eV per atom on average in the coupling's effect on the formation energy.", "The hull is built from a list of measured and predicted phases of these elements, in the same method. Most of those were relaxed by a learned potential and then loosely by DFT, which in a few left the potential's cell as it was.", "In our tests the cohesive energies of 22 transition metals missed by 0.4 eV per atom on average, and a compound carries its elements' errors in proportion.", "Without spin–orbit coupling, which lowers free atoms of Tl, Pb, Bi and Po, the cohesive energy is too high.", "The density takes Tc's mass number as 98.", "Our list of phases has no other structure of this formula, so none was compared.", "Technetium has no stable isotope, so this crystal is radioactive.", "Its gap is called direct or indirect in the zone of the magnetic cell, which is twice as large as the crystal's primitive cell and folds its bands.", "Without a U, the gap in r²SCAN+rVV10 of a compound with moments on an open d shell can be several times too narrow.", "With spin–orbit coupling a gap in r²SCAN+rVV10 is usually too narrow, so it needn't be nearer the real one than the gap without.", "r²SCAN+rVV10 can choose the wrong magnetic order, or give one to a crystal that really has none."], "values": {"formation_energy_eV_per_atom": -0.584, "energy_above_hull_meV_per_atom": 0, "cohesive_energy_eV_per_atom": 2.82, "band_gap_eV": 1.05, "gap_is_direct": true, "least_direct_gap_eV": 1.05, "density_g_per_cm3": 6.32, "volume_Å3_per_atom": 34.3, "magnetic_order": "antiferromagnetic", "kind_of_order_is_decided_in_this_method": true, "net_moment_μB_per_formula_unit": 0.0, "formation_energy_with_spin_orbit_eV_per_atom": -0.537, "band_gap_with_spin_orbit_eV": 0.95, "dimensions_of_bonding": 3, "is_polar": false, "nearest_neighbours_Å": {"Tc–Br": 2.51, "Tc–I": 2.73, "Tl–Br": 3.34}, "neighbours": {"Tl": "3 Br (1 at 3.34 and 2 at 3.91 Å) and 8 I (4 at 3.66, 2 at 3.82 and 2 at 3.88 Å) [1 more Br at 4.63 Å]", "Tc": "2 Br at 2.51 Å and 4 I at 2.73 Å [TcBr₂I₄ octahedron]", "I": "1 Tc at 2.73 Å and 2 Tl at 3.66 Å", "Br": "1 Tc at 2.51 Å and 3 Tl (1 at 3.34 and 2 at 3.91 Å)"}, "lowest_mixture_of_other_formulas": [{"formula": "Tl2TcI6", "space_group": "Fm-3m", "share_of_atoms": 0.667, "formation_energy_eV_per_atom": -0.447, "structure_is_from": "our own calculations"}, {"formula": "Tl2TcBr6", "space_group": "Fm-3m", "share_of_atoms": 0.333, "formation_energy_eV_per_atom": -0.815, "structure_is_from": "OQMD"}], "energy_above_that_mixture_meV_per_atom": -14}, "structure": {"cell": {"a": 12.617, "b": 7.814, "c": 7.967, "beta": 128.19}, "sites": [["Tl", "4i", 0.2493, 0, 0.7193], ["Tc", "2a", 0, 0, 0], ["I", "8j", 0.0337, 0.2455, 0.793], ["Br", "4i", 0.2487, 0, 0.2998]], "relaxed_in": "r²SCAN+rVV10", "before_relaxation": {"source": "a calculated one from the Alexandria database", "space_group": "C2/m", "cell": {"a": 13.193, "b": 7.955, "c": 8.049, "beta": 127.15}, "sites": [["Tl", "4i", 0.2478, 0, 0.7388], ["Tc", "2a", 0, 0, 0], ["I", "8j", 0.0386, 0.2433, 0.8009], ["Br", "4i", 0.2349, 0, 0.2994]]}}, "notes_on_the_results": {"notes": ["DFT reaches this structure both by itself and after a learned potential has taken the relaxation's first steps. No distortion of lower symmetry was looked for, except any that an order of spins or orbitals brings, so the crystal may be unstable against one.", "Through its 8 I and 3 Br, Tl shares faces with 4 Tl and 3 Tc, edges with 2 Tl and 1 Tc, and corners with 10 Tl. Through its 4 I and 2 Br, Tc shares faces with 6 Tl, and edges with 2 Tl.", "The formation energy is relative to hcp Tl, hcp Tc, solid I₂ and solid Br₂."], "on_the_method": {"known_error": "On compounds with a large volume per atom in our tests, it missed measured formation enthalpies by 0.06 eV per atom and volumes by 1.7% on average. Its competing phases and elements may have used any of our builds. Put on one zero, their energies agreed within 0.13 meV per atom in nine of ten, but about one magnetic run in fifty ended in another state."}}, "run_times": {"relaxation_and_ground_state": ["The learned potential PET-MAD, first guess at the structure, which DFT may not use (9 atoms): 13 s on 4 vCPUs (AMD EPYC).", "Our DFT code, r²SCAN+rVV10 single point, 5 runs (9 atoms): from 14 s (48 k-points, spin-polarised, light settings) to 35 s (3×3×3 k-mesh, spin-polarised) on 4 vCPUs (Intel Xeon), summing to 1.7 min.", "Our DFT code, r²SCAN+rVV10 single point, 6 runs (spin-polarised): from 6 s (18 atoms, 24 k-points, light settings) to 21 s (9 atoms, 128 k-points) on 16 vCPUs, summing to 72 s.", "Our DFT code, r²SCAN+rVV10 relaxation, 7 runs (spin-polarised): from 8 s (9 atoms, 3×3×3 k-mesh, 2 steps) to 50 s (18 atoms, 64 k-points, 4 steps) on 16 vCPUs, summing to 3.1 min.", "Our DFT code, r²SCAN+rVV10 single point with band energies, 3 runs (18 atoms, spin-polarised): from 10 s (12 k-points, bands at 13 k-points) to 31 s (64 k-points, bands at 53 k-points) on 16 vCPUs (AMD EPYC), summing to 61 s.", "Our DFT code, r²SCAN+rVV10+SOC single point with band energies, 2 runs (18 atoms, 12 k-points): 24 s (with a search for the band edges over many further k-points) and 52 s (bands at 13 k-points) on 16 vCPUs.", "Together these used 1.9 vCPU-hours."]}}